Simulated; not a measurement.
{"material": "Hf on BP(001)", "family": "semiconductors under one contact", "design": {"semiconductor": "BP", "face": "(001)", "contact": "Hf"}, "name": "Hf on BP(001)", "semiconductor": "BP", "semiconductor_face": "(001)", "contact": "Hf", "contact_structure": "hcp", "contact_space_group": "P6_3/mmc", "spin": "none, so any magnetic order is left out", "terminating_element": null, "segregated_element": null, "method": "Periodic cells of alternating semiconductor and contact, each with two interfaces and its own orientation of the contact, which takes the strain. The learned potential PET-MAD chose each cell's endings and arrangement. Our DFT code then relaxed all but the semiconductor's middle in r²SCAN (PAW, 480 eV). A barrier joins r²SCAN's Fermi level to the bulk's HSE06 band edges through the electrostatic potential in that middle, with spin–orbit coupling in the valence edge. It and the interface energy are means of the cell's two interfaces. The interface energy is against the bulk semiconductor and the strained contact, whose strain energy is the learned potential's, at the chemical potentials given, which are in the middle of any range that is left free, and against the pure element for any added atoms. That with no reservoir has each cell at the potentials that favour it least, of those that the two crystals allow. A relaxation has settled once its forces are under 0.12 eV/Å and the next step promises under 0.03 eV, or once they are under 0.35 eV/Å and two steps have gained under 0.03 eV.", "check_against_measurements": {"summary": "The calculated electron barriers were compared with 84 published values, for cleanly laid metals and a few silicides on 16 semiconductors, and their difference between two semiconductors under one contact was 0.42 eV off (root mean square), or 0.38 eV without two partly finished cases. Diamond, SiC, GaN and ZnO were then set aside, as their barriers had been 0.6 to 1.2 eV off in separate checks of changing the contact, and on the other eleven it was 0.30 eV off, against 0.58 eV for predicting none, with barriers that were 0.16 eV too low on average, and nearly 0.4 eV on ZnS, ZnTe and CdTe. The difference between two contacts on one III–V crystal was worse than predicting none, and so was that between two nitrides or other such compounds on Si or Ge. On Ge, counting a later comparison, six of the seven contacts that were calculated under 0.35 eV measure 0.49 to 0.60. The ordered alloys, InAs, GaSb, AlSb, AlP, BP, BAs, BeTe, CdSe, the polar faces of CdS, compound contacts on any of these but Si and Ge, hole barriers, interface energies and the effect of changing the face are unchecked.", "properties": {"electron barrier": {"bar": "missed, with an error in a change of 0.42 eV, against a bar of 0.40 and 1.50 for predicting no change, once two partly finished cases are counted", "least_change_taken_as_resolved": "0.45 eV"}}, "failed": {"a barrier's change between two contacts on one III–V crystal": "an error in a change of 0.22 eV, against a bar of 0.40 and 0.17 for predicting no change", "a barrier's change between two nitrides or other such compounds on Si or Ge": "an error in a change of 0.36 eV, against a bar of 0.40 and 0.26 for predicting no change"}}, "notes": ["every interface is clean and at 0 K; the search lets the outer 3 to 4 Å of each crystal mix, which for a reactive metal can take up most or all of the contact, as that may be only 11 Å thick", "the search is short and can miss the lowest arrangement, and the barriers have no image lowering or band bending", "the k-mesh is shifted to leave out the zone's centre, so states at a band's very edge aren't sampled; a negative barrier means that the Fermi level lies in the band, and its size is rough", "VASP supplied the band edges' small steps from the k-mesh to the true extrema, and the spin–orbit shift"], "caution": "Some of these results are doubtful; see the notes after them.", "electron_barrier_eV": 0.57, "hole_barrier_eV": 1.38, "hse06_band_gap_eV": 1.95, "interface_energy_J_per_m2": -0.15, "interface_energy_with_no_reservoir_J_per_m2": 0.36, "values_are": "means over the cells", "cells_without_a_result": 0, "barrier_standard_error_eV": 0.23, "barrier_standard_error_is": "from the difference between a cell's two interfaces", "chemical_potentials_against_the_elements_eV": {"B": -0.48, "P": -0.48, "Hf": 0.0}, "cells": [{"contact_face": "(10-10)", "contact_strains_percent": [0.2, -4.7], "area_angstrom2": 61.6, "formula": "B53Hf40P61", "electron_barrier_eV": 0.57, "hole_barrier_eV": 1.38, "interface_energy_J_per_m2": -0.15, "rough_electron_barriers_at_the_semiconductors_upper_and_lower_faces_from_the_field_in_its_middle_eV": [0.79, 0.34], "k_mesh": [4, 4, 1], "largest_force_eV_per_angstrom": 0.098, "relaxation_settled": true, "thickest_mixed_layer_angstrom": 1.7, "contact_atoms": 40, "contact_atoms_over_3.6_angstrom_from_the_semiconductors": 22, "structure_from_the_learned_potential": {"lattice_angstrom": [[6.409, 0.0, 0.0], [0.0, 9.614, 0.0], [1.582, -2.285, 36.101]], "species": ["Hf", "Hf", "Hf", "Hf", "Hf", "Hf", "Hf", "Hf", "Hf", "Hf", "Hf", "Hf", "P", "P", "P", "P", "P", "P", "B", "B", "B", "B", "B", "B", "P", "P", "P", "P", "P", "P", "B", "B", "B", "B", "B", "B", "P", "P", "P", "P", "P", "P", "B", "B", "B", "B", "B", "B", "P", "P", "P", "P", "P", "P", "B", "B", "B", "B", "B", "B", "P", "P", "P", "P", "P", "P", "B", "B", "B", "B", "B", "B", "P", "P", "P", "P", "P", "P", "B", "B", "B", "B", "B", "B", "P", "P", "P", "P", "P", "P", "B", "B", "B", "B", "B", "B", "P", "P", "P", "P", "P", "P", "B", "B", "B", "B", "B", "B", "P", "P", "P", "P", "P", "P", "B", "B", "B", "B", "B", "P", "P", "P", "P", "P", "P", "Hf", "Hf", "Hf", "Hf", "Hf", "P", "Hf", "Hf", "Hf", "Hf", "Hf", "Hf", "Hf", "Hf", "Hf", "Hf", "Hf", "Hf", "Hf", "Hf", "Hf", "Hf", "Hf", "Hf", "Hf", "Hf", "Hf", "Hf", "Hf"], "cartesian_positions_angstrom": [[0.014, 5.691, -14.226], [6.431, 0.717, -14.22], [3.233, 0.718, -14.22], [3.224, 5.691, -14.225], [4.816, 3.204, -13.219], [1.611, 3.204, -13.229], [1.616, 8.01, -12.609], [4.82, 8.01, -12.612], [6.404, 1.228, -11.35], [3.198, 1.228, -11.35], [6.409, 5.183, -11.359], [3.204, 5.183, -11.358], [1.604, 3.207, -10.411], [4.808, 3.207, -10.409], [4.807, 9.248, -10.173], [1.602, 9.248, -10.172], [1.605, 6.77, -10.169], [4.81, 6.77, -10.17], [3.206, 3.207, -9.187], [6.412, 3.207, -9.187], [6.409, 9.556, -9.033], [3.205, 9.555, -9.033], [6.413, 6.466, -9.031], [3.208, 6.466, -9.031], [6.412, 1.606, -7.982], [3.207, 1.605, -7.982], [6.411, 4.802, -7.98], [3.206, 4.803, -7.981], [6.409, 8.012, -7.835], [3.205, 8.012, -7.835], [1.605, 1.61, -6.837], [4.809, 1.61, -6.837], [1.604, 4.801, -6.836], [4.808, 4.801, -6.836], [4.807, 8.012, -6.74], [1.603, 8.012, -6.74], [1.603, 3.205, -5.688], [1.603, 6.39, -5.656], [1.603, 0.02, -5.657], [4.809, 3.205, -5.688], [4.808, 6.39, -5.656], [4.808, 0.02, -5.657], [3.205, 0.012, -4.528], [3.206, 3.205, -4.545], [3.205, 6.398, -4.528], [6.41, 0.012, -4.528], [6.41, 3.205, -4.545], [6.41, 6.399, -4.528], [3.205, 1.602, -3.399], [3.205, 4.807, -3.399], [3.205, 8.012, -3.399], [6.409, 1.602, -3.399], [6.409, 4.807, -3.399], [6.409, 8.012, -3.399], [4.807, 8.012, -2.266], [4.807, 1.602, -2.266], [4.807, 4.807, -2.266], [1.602, 8.012, -2.266], [1.602, 1.602, -2.266], [1.602, 4.807, -2.266], [4.807, 9.614, -1.133], [4.807, 3.205, -1.133], [4.807, 6.409, -1.133], [1.602, 9.614, -1.133], [1.602, 3.205, -1.133], [1.602, 6.409, -1.133], [0.0, 6.409, 0.0], [0.0, 0.0, 0.0], [0.0, 3.205, 0.0], [3.205, 6.409, 0.0], [3.205, 0.0, 0.0], [3.205, 3.205, 0.0], [0.0, 8.012, 1.133], [0.0, 1.602, 1.133], [0.0, 4.807, 1.133], [3.205, 8.012, 1.133], [3.205, 1.602, 1.133], [3.205, 4.807, 1.133], [1.602, 4.807, 2.266], [1.602, 8.012, 2.266], [1.602, 1.602, 2.266], [4.807, 4.807, 2.266], [4.807, 8.012, 2.266], [4.807, 1.602, 2.266], [1.602, 6.409, 3.399], [1.602, 0.0, 3.399], [1.602, 3.205, 3.399], [4.807, 6.409, 3.399], [4.807, 0.0, 3.399], [4.807, 3.205, 3.399], [3.205, 3.188, 4.525], [3.204, 6.418, 4.525], [3.204, -0.006, 4.547], [-0.0, 3.206, 4.534], [-0.0, 6.426, 4.53], [-0.0, -0.0, 4.539], [3.205, 4.811, 5.61], [3.203, 7.998, 5.716], [3.204, 1.587, 5.681], [-0.001, 4.834, 5.639], [-0.002, 8.018, 5.7], [-0.001, 1.594, 5.666], [1.626, 4.802, 6.728], [4.783, 4.802, 6.73], [1.588, 1.597, 6.809], [4.82, 1.597, 6.81], [1.583, 8.029, 6.866], [4.822, 8.029, 6.866], [1.594, 3.234, 7.861], [4.816, 3.234, 7.864], [1.65, 6.359, 7.942], [4.755, 6.361, 7.944], [4.817, 0.033, 8.015], [1.587, 0.033, 8.016], [3.204, 3.286, 8.918], [0.002, 3.523, 8.955], [6.405, 9.515, 9.104], [3.202, 6.286, 9.093], [3.202, 0.119, 9.159], [0.002, 5.479, 9.302], [3.208, 1.853, 10.146], [3.199, 4.673, 10.269], [6.408, 8.292, 10.517], [3.21, 8.307, 10.534], [0.014, 2.616, 10.715], [4.801, 6.432, 11.164], [1.603, 6.439, 11.17], [1.534, 0.566, 11.447], [4.885, 0.577, 11.451], [3.177, 3.322, 12.808], [6.402, 5.679, 12.842], [6.393, 3.202, 13.136], [3.193, 8.18, 13.296], [6.398, 8.205, 13.391], [4.737, 0.991, 14.428], [1.629, 0.987, 14.432], [4.678, 5.713, 14.576], [1.706, 5.709, 14.584], [1.619, 3.307, 16.167], [1.615, 8.163, 16.221], [4.762, 3.309, 16.162], [4.769, 8.164, 16.214], [6.394, 5.724, 17.237], [6.393, 0.94, 17.281], [3.192, 5.72, 17.354], [3.19, 0.94, 17.298], [6.4, 3.358, 19.062], [6.401, 8.102, 19.066], [3.197, 3.338, 19.08], [3.199, 8.122, 19.092], [4.797, 5.727, 20.218], [4.806, 0.924, 20.099], [1.599, 5.728, 20.214], [1.578, 0.924, 20.097]]}, "structure_relaxed_in_r2scan": {"lattice_angstrom": [[6.409, 0.0, 0.0], [0.0, 9.614, 0.0], [1.597, -2.123, 36.232]], "species": ["Hf", "Hf", "Hf", "Hf", "Hf", "Hf", "Hf", "Hf", "Hf", "Hf", "Hf", "Hf", "P", "P", "P", "P", "P", "P", "B", "B", "B", "B", "B", "B", "P", "P", "P", "P", "P", "P", "B", "B", "B", "B", "B", "B", "P", "P", "P", "P", "P", "P", "B", "B", "B", "B", "B", "B", "P", "P", "P", "P", "P", "P", "B", "B", "B", "B", "B", "B", "P", "P", "P", "P", "P", "P", "B", "B", "B", "B", "B", "B", "P", "P", "P", "P", "P", "P", "B", "B", "B", "B", "B", "B", "P", "P", "P", "P", "P", "P", "B", "B", "B", "B", "B", "B", "P", "P", "P", "P", "P", "P", "B", "B", "B", "B", "B", "B", "P", "P", "P", "P", "P", "P", "B", "B", "B", "B", "B", "P", "P", "P", "P", "P", "P", "Hf", "Hf", "Hf", "Hf", "Hf", "P", "Hf", "Hf", "Hf", "Hf", "Hf", "Hf", "Hf", "Hf", "Hf", "Hf", "Hf", "Hf", "Hf", "Hf", "Hf", "Hf", "Hf", "Hf", "Hf", "Hf", "Hf", "Hf", "Hf"], "cartesian_positions_angstrom": [[0.003, 5.712, -14.226], [6.409, 0.699, -14.221], [3.204, 0.697, -14.221], [3.199, 5.713, -14.227], [4.806, 3.206, -13.254], [1.602, 3.203, -13.254], [1.602, 8.015, -12.527], [4.806, 8.015, -12.522], [6.41, 1.262, -11.311], [3.204, 1.262, -11.312], [6.411, 5.149, -11.313], [3.203, 5.15, -11.313], [1.603, 3.206, -10.432], [4.807, 3.206, -10.433], [4.807, 9.27, -10.167], [1.602, 9.27, -10.168], [1.602, 6.757, -10.17], [4.807, 6.754, -10.168], [3.204, 3.205, -9.187], [6.41, 3.205, -9.187], [6.41, 9.555, -9.025], [3.204, 9.554, -9.025], [6.41, 6.468, -9.026], [3.204, 6.469, -9.027], [6.41, 1.605, -7.986], [3.205, 1.604, -7.988], [6.41, 4.805, -7.986], [3.205, 4.806, -7.987], [6.41, 8.011, -7.85], [3.205, 8.011, -7.85], [1.603, 1.611, -6.838], [4.807, 1.611, -6.838], [1.604, 4.797, -6.836], [4.807, 4.797, -6.837], [4.807, 8.012, -6.747], [1.602, 8.012, -6.747], [1.602, 3.203, -5.689], [1.602, 6.392, -5.664], [1.602, 0.018, -5.662], [4.808, 3.203, -5.69], [4.807, 6.392, -5.664], [4.807, 0.018, -5.662], [3.205, 0.011, -4.53], [3.205, 3.205, -4.546], [3.205, 6.398, -4.531], [6.409, 0.011, -4.53], [6.409, 3.205, -4.544], [6.41, 6.398, -4.53], [3.205, 1.602, -3.399], [3.205, 4.807, -3.399], [3.205, 8.012, -3.399], [6.409, 1.602, -3.399], [6.409, 4.807, -3.399], [6.409, 8.012, -3.399], [4.807, 8.012, -2.266], [4.807, 1.602, -2.266], [4.807, 4.807, -2.266], [1.602, 8.012, -2.266], [1.602, 1.602, -2.266], [1.602, 4.807, -2.266], [4.807, 9.614, -1.133], [4.807, 3.205, -1.133], [4.807, 6.409, -1.133], [1.602, 9.614, -1.133], [1.602, 3.205, -1.133], [1.602, 6.409, -1.133], [0.0, 6.409, 0.0], [0.0, 0.0, 0.0], [0.0, 3.205, 0.0], [3.205, 6.409, 0.0], [3.205, 0.0, 0.0], [3.205, 3.205, 0.0], [0.0, 8.012, 1.133], [0.0, 1.602, 1.133], [0.0, 4.807, 1.133], [3.205, 8.012, 1.133], [3.205, 1.602, 1.133], [3.205, 4.807, 1.133], [1.602, 4.807, 2.266], [1.602, 8.012, 2.266], [1.602, 1.602, 2.266], [4.807, 4.807, 2.266], [4.807, 8.012, 2.266], [4.807, 1.602, 2.266], [1.602, 6.409, 3.399], [1.602, 0.0, 3.399], [1.602, 3.205, 3.399], [4.807, 6.409, 3.399], [4.807, 0.0, 3.399], [4.807, 3.205, 3.399], [3.204, 3.199, 4.532], [3.205, 6.42, 4.524], [3.205, 0.008, 4.556], [-0.0, 3.212, 4.538], [0.0, 6.425, 4.524], [0.0, 0.009, 4.546], [3.204, 4.814, 5.63], [3.207, 7.999, 5.691], [3.204, 1.612, 5.706], [-0.001, 4.836, 5.65], [0.002, 8.005, 5.681], [0.001, 1.613, 5.686], [1.614, 4.82, 6.755], [4.792, 4.82, 6.753], [1.584, 1.623, 6.844], [4.825, 1.625, 6.841], [1.591, 8.025, 6.832], [4.824, 8.027, 6.832], [1.59, 3.274, 7.936], [4.82, 3.274, 7.934], [1.681, 6.387, 7.951], [4.733, 6.387, 7.948], [4.821, 0.005, 7.978], [1.593, -0.0, 7.981], [3.205, 3.354, 8.999], [-0.002, 3.63, 9.072], [6.41, 9.537, 9.041], [3.207, 6.303, 9.126], [3.209, 0.124, 9.053], [-0.002, 5.626, 9.277], [3.21, 1.791, 10.022], [3.201, 4.732, 10.368], [6.396, 8.696, 10.724], [3.215, 8.74, 10.767], [0.011, 2.845, 10.895], [4.765, 6.757, 11.065], [1.643, 6.782, 11.037], [1.558, 0.904, 11.703], [4.843, 0.923, 11.736], [3.203, 3.57, 13.086], [6.432, 5.787, 12.699], [6.398, 3.333, 13.41], [3.205, 8.28, 13.444], [6.41, 8.402, 13.441], [4.72, 1.126, 14.639], [1.683, 1.126, 14.615], [4.761, 5.914, 14.572], [1.664, 5.916, 14.588], [1.647, 3.505, 16.317], [1.616, 8.303, 16.387], [4.754, 3.512, 16.324], [4.783, 8.296, 16.393], [6.41, 5.881, 17.373], [6.403, 1.11, 17.356], [3.198, 5.901, 17.432], [3.201, 1.087, 17.445], [6.405, 3.491, 19.214], [6.405, 8.307, 19.214], [3.199, 3.494, 19.219], [3.198, 8.295, 19.244], [4.803, 5.896, 20.244], [4.802, 1.094, 20.216], [1.597, 5.896, 20.25], [1.597, 1.094, 20.216]]}}], "notes_on_the_results": {"notes": ["in cell 1 the two interfaces together are rich in the semiconductor's anions, as the search could choose among a face's endings and add atoms; a real contact with fewer to draw on could have another barrier", "in its cell the two crystals have mixed, so the interface isn't abrupt: the barrier there is that of the mixed layer found, and not of the contact's own crystal and face, and the interface energy includes the heat of that reaction, as far as this thin cell and short search let it go", "the search could add or remove atoms at the chemical potentials given, as if from a reservoir, and the interface energy includes what that gained; had the two crystals been their only source, with pure elements left over, the same cells would give 0.36 J/m², or less if those elements reacted in turn"]}, "run_times": ["structure search with the learned potential PET-MAD (154 atoms): 507 s on 16 vCPUs (Intel Xeon).", "r²SCAN relaxation in our DFT code (154 atoms): 470 s on 16 vCPUs (AMD EPYC).", "r²SCAN single point in our DFT code (154 atoms): 1,539 s on 16 vCPUs (AMD EPYC)."]}